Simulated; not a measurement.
{"formula": "Rb3AlSb2", "space_group": "Ibam", "property": "Bader charges", "method": {"name": "r²SCAN+rVV10, with Bader's analysis of the density", "program": "our DFT code", "known_error": "In our tests on over 100 crystals, our DFT code's and VASP's mean charges of an element differed by 0.01 e in the median, and by about 0.3 e at most, in perchlorates, where our DFT code's match a calculation with all the electrons."}, "notes": ["A Bader charge is not an oxidation state: in a salt it's usually smaller, and in an alloy it also counts how the atoms share the space.", "Our own script averages the atoms' charges, and gives any maximum of the density on a bond between two like atoms of a non-metal or metalloid to those atoms.", "The values leave out spin–orbit coupling.", "The remaining notes are on the crystal's structure and ground state.", "Without spin–orbit coupling, a narrow gap in r²SCAN+rVV10 of a compound of Sb, Te, Hg or Tl can be too wide as well as too narrow."], "structure": {"cell": {"a": 8.681, "b": 15.373, "c": 7.246}, "sites": [["Rb", "4a", 0, 0, 0.25], ["Rb", "8j", 0.2058, 0.3248, 0], ["Al", "4b", 0.5, 0, 0.25], ["Sb", "8j", 0.1771, 0.5909, 0]], "relaxed_in": "r²SCAN+rVV10", "starting_structure": "a calculated one, made by putting other elements into a structure from the Materials Project or the Crystallography Open Database and relaxing it with the learned potential PET-OMat"}, "values": {"mean_charges_e": {"Rb": 0.72, "Al": 1.55, "Sb": -1.86}, "mean_basin_volumes_Å3": {"Rb": 33.4, "Al": 11.8, "Sb": 61.9}}, "ground_state": {"method": "r²SCAN+rVV10", "program": "our DFT code", "energy_above_hull_meV_per_atom": 3, "magnetic_order": "none"}, "notes_on_the_results": {"notes": ["The basins leave out 2% of the cell, where the density is under 0.001 electrons per bohr³."]}, "run_times": {"this_property": ["Our DFT code, r²SCAN+rVV10 single point with Bader charges (12 atoms, 75 k-points): 31 s on 4 vCPUs (AMD EPYC)."]}}